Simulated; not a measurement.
{"reaction": "BH3(OMe2) → BH3 + Me2O", "what": "Loss of OMe2 from (dimethyl ether)trihydridoboron as a neutral molecule, in the gas", "ligands": {"OMe2": "dimethyl ether"}, "about": "Each species is calculated as one uncharged molecule in vacuum, in its lowest form found, whatever its form in a real solid, liquid or vapour. Molecules are chosen to fill series, and some have never been made.", "series": ["Loss of OMe2 from MH3(OMe2) as a neutral molecule, in the gas", "Loss of L from BH3L as a neutral molecule, in the gas", "Loss of OMe2 from B(OMe2)Z3 as a neutral molecule, in the gas"], "method": {"program": "The DFT code, in Gaussian basis sets, with all electrons and scalar relativity (X2C).", "structures": "Shapes, conformers and spins were searched with the learned potential OrbMol-v2. The lowest few of each spin were then relaxed in PBE0-D3(BJ), which also gave the harmonic vibrations. That used x2c-TZVPPall on C and H, and the energies' basis on other atoms.", "energies": "Single points on those structures, each with a search for lower electronic states, in x2c-TZVPPall (quadruple zeta from K on) with added diffuse functions, and with no counterpoise correction. Open shells are unrestricted, and so is a singlet where that lowers it. Each species has the spin that is lowest in ωB97M-V, which is the main method. ωB97M(2) is a double hybrid.", "CCSD(T)": "On restricted Hartree–Fock orbitals, in x2c-TZVPPall, plus MP2's change on going to x2c-QZVPPall with added diffuse functions. Hf to Hg instead have cc-pwCVTZ-PP and cc-pwCVQZ-PP, with core potentials. The valence is correlated, with any shells just under it, and the rest is frozen. It isn't extrapolated to a complete basis.", "thermal_terms": "An ideal gas at 1 bar, of rigid rotors with PBE0-D3(BJ)'s unscaled harmonic vibrations. The entropy of modes under about 100 cm⁻¹ is damped by Grimme's formula. Only one conformer counts, so entropies and free energies of floppy molecules are rough. All the methods share these terms, and the spin–orbit shift.", "charges_and_bond_orders": "Intrinsic charges and spin populations come from the DFT code's own form of intrinsic atomic orbitals, and bond orders are Wiberg–Mayer indices in similar orbitals.", "spin_orbit_coupling": "Only degenerate radicals' first-order lowering is counted, from their PBE0 orbitals, or for a free atom from the DFT code's built-in PBE atom."}, "check_against_measurements": "On 25 measured binding enthalpies of neutral ligands (mostly CO on transition metals, and amines and ethers on group 13), ωB97M-V is off by a mean of 13 kJ/mol (12%), and misses the marks that were set beforehand. Its changes between like molecules are 52% off, and 23 of the 27 clear ones have the right sign. The other methods' mean errors are PBE0-D3(BJ) 14% (a miss), r²SCAN-D4 17% (a miss), ωB97M(2) 27% (a miss), CCSD(T) 9.9% on 18. CCSD(T)'s leaves out 2 cases with a free Cu atom or opposed spins, withheld by a rule made after this check showed that such values can be far off.", "check_of_the_search": "Of 139 random reactions that were searched again, with 2.5 times the effort and other random starts, 0 of 263 species and 2 of 32 saddles came out over 4 kJ/mol lower. The largest fall in a barrier was 41 kJ/mol (13%). The reaction enthalpies moved by a mean of 0.1 kJ/mol (0.04%). That leaves out 1 whose repeat hadn't ended.", "products_less_reactants": {"enthalpy_at_298_K_kJ_per_mol": {"ωB97M-V": 81.5, "PBE0-D3(BJ)": 84.9, "r²SCAN-D4": 85.6, "ωB97M(2)": 83.2, "CCSD(T)": 80.6}, "agreement": "The 5 values agree on its sign. They span 5 kJ/mol, or 6% of ωB97M-V's.", "its_parts_kJ_per_mol": {"ωB97M-V electronic energy": 94.9, "spin–orbit shift": 0.0, "PBE0-D3(BJ) zero-point energy": -18.7, "heating to 298 K": 5.3}, "PBE0-D3(BJ)_entropy_at_298_K_J_per_mol_K": 143, "ωB97M-V_Gibbs_energy_at_1_bar_kJ_per_mol": {"298 K": 39, "500 K": 10, "700 K": -18}, "D3(BJ)_dispersion's_part_of_PBE0's_value_kJ_per_mol": 7.5}, "the_broken_bond_in_PBE0-D3(BJ)": {"ligand": "OMe2", "distances_Å": {"B–O": 1.63}, "bond_order": 0.6, "relaxed_force_constant_N_per_m": 141, "ligand's_intrinsic_charge_e": 0.37, "ligand's_Bader_charge_e": 0.04, "electronic_energy_to_part_the_unrelaxed_fragments_kJ_per_mol": 148, "their_relaxation_afterwards_kJ_per_mol": {"the rest": -45, "the ligand": -4}}, "ceilings_on_the_rate": {"method": "A rough ceiling, as no path was searched: the equilibrium constant, times the rate at which the two products would rejoin if every collision of hard spheres 5 Å across did so, and at most kT/h. A barrier to rejoining, a change of spin or the need to line up makes the real rate lower, perhaps by powers of ten. It's the forward rate alone, in the high-pressure limit, so a small molecule at a reactor's pressure can be far slower, and a surface far faster. The rates aren't checked against measurements, and an error of 10 kJ/mol changes one 8-fold at 300 °C. The methods share their entropies, whose error can be tenfold too, and isn't in the spread.", "200 °C": {"log10_of_the_rate_per_s": {"ωB97M-V": 8.6, "PBE0-D3(BJ)": 8.2, "r²SCAN-D4": 8.1, "ωB97M(2)": 8.4, "CCSD(T)": 8.7}, "spread_across_methods_in_powers_of_ten": 0.6, "in_ωB97M-V": {"set_by": "the products' parting", "ΔH_kJ_per_mol": 81, "log10_of_the_prefactor_of_exp(−ΔH/RT)_per_s": 17.5}}, "300 °C": {"log10_of_the_rate_per_s": {"ωB97M-V": 10.1, "PBE0-D3(BJ)": 9.8, "r²SCAN-D4": 9.7, "ωB97M(2)": 9.9, "CCSD(T)": 10.2}, "spread_across_methods_in_powers_of_ten": 0.5, "in_ωB97M-V": {"set_by": "the products' parting", "ΔH_kJ_per_mol": 80, "log10_of_the_prefactor_of_exp(−ΔH/RT)_per_s": 17.4}}, "400 °C": {"log10_of_the_rate_per_s": {"ωB97M-V": 11.1, "PBE0-D3(BJ)": 10.9, "r²SCAN-D4": 10.8, "ωB97M(2)": 11.0, "CCSD(T)": 11.2}, "spread_across_methods_in_powers_of_ten": 0.4, "in_ωB97M-V": {"set_by": "the products' parting", "ΔH_kJ_per_mol": 79, "log10_of_the_prefactor_of_exp(−ΔH/RT)_per_s": 17.3}}}, "species": [{"species": "BH3(OMe2)", "name": "(dimethyl ether)trihydridoboron", "formula": "C2H9BO", "spin": "singlet", "starts_relaxed": {"by the learned potential": 32, "by DFT, until clearly higher": 1}, "in_PBE0-D3(BJ)": {"bonds_to_the_centre": [{"ligand": "H", "count": 3, "distances_Å": {"B–H": 1.206}, "bond_order": 0.98, "relaxed_force_constant_N_per_m": 344, "ligand's_intrinsic_charge_e": -0.01}, {"ligand": "OMe2", "count": 1, "distances_Å": {"B–O": 1.63}, "bond_order": 0.6, "relaxed_force_constant_N_per_m": 141, "ligand's_intrinsic_charge_e": 0.37}], "angles_degrees": {"H–B–H": [114, 115], "H–B–O": [103, 104]}, "centre's_charge_e": {"intrinsic": -0.32, "Bader": 1.88}, "dipole_moment_D": 4.66, "highest_filled_level_eV": -7.84, "orbital_gap_eV": 7.47, "zero_point_energy_kJ_per_mol": 297.0, "entropy_at_298_K_J_per_mol_K": 309, "strongest_harmonic_infrared_bands_[cm⁻¹,km/mol]": [[928, 65], [1189, 93], [2436, 74], [2512, 190], [2546, 198]], "atoms_Å": "B 0.000 0.000 0.000; H -1.092 -0.494 0.135; H 0.798 -0.305 0.863; H 0.442 -0.035 -1.122; C -0.889 1.849 1.511; O -0.268 1.588 0.253; C 0.899 2.383 0.047; H -1.788 1.242 1.545; H -1.133 2.909 1.567; H -0.214 1.561 2.321; H 1.658 2.121 0.788; H 1.259 2.154 -0.950; H 0.624 3.435 0.128"}}, {"species": "BH3", "name": "borane", "formula": "H3B", "spin": "singlet", "starts_relaxed": {"by the learned potential": 16, "by DFT, until clearly higher": 3}, "in_PBE0-D3(BJ)": {"bonds_to_the_centre": [{"ligand": "H", "count": 3, "distances_Å": {"B–H": 1.193}, "bond_order": 1.0, "relaxed_force_constant_N_per_m": 381, "ligand's_intrinsic_charge_e": 0.03}], "angles_degrees": {"H–B–H": [120]}, "centre's_charge_e": {"intrinsic": -0.08, "Bader": 1.89}, "dipole_moment_D": 0.0, "highest_filled_level_eV": -9.92, "orbital_gap_eV": 7.94, "zero_point_energy_kJ_per_mol": 68.6, "entropy_at_298_K_J_per_mol_K": 188, "strongest_harmonic_infrared_bands_[cm⁻¹,km/mol]": [[1148, 78], [1192, 23], [2695, 246]], "atoms_Å": "B 0.000 0.000 0.000; H 0.316 -0.720 -0.897; H -0.012 1.182 -0.160; H -0.305 -0.462 1.056"}}, {"species": "Me2O", "name": "dimethyl ether", "formula": "C2H6O", "smiles": "COC", "spin": "singlet"}], "run_times": ["search over shapes, conformers and spins, with the learned potential OrbMol-v2, 3 runs (4 to 13 atoms): 13 to 30 s each on 4 vCPUs (AMD EPYC, Intel Xeon).", "PBE0-D3(BJ) relaxations and vibrations, in the DFT code, 3 runs (4 to 13 atoms): 7 to 88 s each on 4 vCPUs (AMD EPYC).", "single points in four functionals, with PBE0's charges and bond orders, in the DFT code, 3 runs (4 to 13 atoms): 12 to 50 s each on 4 vCPUs (AMD EPYC).", "CCSD(T) in a triple-zeta basis, and MP2 in a quadruple-zeta one, in the DFT code, 2 runs (9 to 13 atoms): 9 to 46 s each on 8 vCPUs (AMD EPYC).", "CCSD(T) in a triple-zeta basis, and MP2 in a quadruple-zeta one, in the DFT code (4 atoms): 3 s on 4 vCPUs (AMD EPYC).", "PBE0-D3(BJ) single points of the two unrelaxed fragments, in the DFT code (4 atoms): 9 s on 4 vCPUs (AMD EPYC)."]}